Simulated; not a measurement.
{"subject": "Diffusion of one Zn adatom at a B step (with a triangular microfacet) of Zn(0001)", "series": ["Adatoms at a B step (with a triangular microfacet) of Zn(0001), in which the adatom changes", "Zn adatoms at a B step (with a triangular microfacet) of metals' close-packed faces, in which the substrate's metal changes", "Metals' own adatoms at a B step (with a triangular microfacet) of metals' close-packed faces, in which the metal changes"], "substrate": "The cell has Zn₁₀₈ and one adatom, in 7.78 × 18.63 Å at 90°, and is 25.9 Å high. It was cut from the hcp crystal (a = 2.594 Å in r²SCAN+rVV10, and r²SCAN+rVV10's c/a of 1.881), with close-packed rows along x, and its lowest 54 atoms are held. The slab is the vicinal (1 0 -1 8) face, whose straight steps have no kinks and lie only four or five rows apart. The clean slab was relaxed in each semilocal method, also from one random shake, which found nothing lower by over 0.02 eV. No other reconstruction was tried, whatever the real face does.", "method": {"r²SCAN+rVV10": "Plane-wave PAW in the DFT code, with a cutoff of 450 eV (the middle of a smooth one), 4 × 2 k-points shifted off Γ, Gaussian smearing of 0.15 eV extrapolated to zero, and a dipole correction. Sites and saddles were run without spin, unless a test of each found a lower magnetic state. Each site and saddle is converged to 0.03 eV/Å on DFT's own forces, and each saddle's DFT curvature along its path is negative or nearly zero, unless a doubt says otherwise. Forces had an SCF tolerance of 1e-6 eV an atom, which is looser than the default. Each energy had the default, and the program's search for lower electronic states.", "PBEsol": "Converged in the same way at its own lattice constant (+0.1%), with a cutoff of 420 eV. Its points began at r²SCAN+rVV10's, and it had no search of its own for other sites or paths.", "RPBE": "Converged in the same way at its own lattice constant (+3.2%), with a cutoff of 420 eV. r²SCAN+rVV10's points didn't give its barriers, so it had a search of its own, from those paths.", "search": "The learned potential PET-MAD-S v1.6.0 and then PET-OMAD-S v1.0.0, corrected to this case's 38 r²SCAN+rVV10 points, proposed the structures. From 18 unlike places it found 5 sites and traced 3 paths between sites, and 3 exchanges with one surface atom, of which DFT followed the lowest if it came within about 0.6 eV of the hops. Every energy here is DFT's, but which sites a saddle joins, and the stability of each point in other directions, rest on that corrected potential.", "left_out": "The energies have no zero-point or thermal part, and no spin–orbit coupling. The cell is neutral, and the surface has no defects but those named."}, "known_errors": ["Against 5 measured barriers along steps, r²SCAN+rVV10's median error is 35% (0.27 eV), and against 10 measured Ehrlich–Schwoebel barriers it is 0.15 eV (120% of their mean size), with 0.68 eV the worst. PBEsol's are 39% and 136%, and RPBE's 30% and 98%. Always guessing the median measured value would err by 18% and 0.05 eV (44%), so both miss our marks. It was noticed afterwards that one measured descent probably counts from a trap at the step's brink. Counted so, r²SCAN+rVV10's median error falls to 0.10 eV (85%), which still misses. Real steps have kinks, at which descent can be easier. On flat faces, mostly of metals, r²SCAN+rVV10's barriers have a median error of 26% against 87 measurements, which misses our mark of 20%.", "Against 26 measured adsorption energies of metal atoms, nearly all on metals, r²SCAN+rVV10's median error is 26% (0.53 eV; always guessing the measured median gives 15%), and it binds too strongly in 21. That misses our mark of 10%.", "A harder search from other starts, begun on another potential, was made for 7 random cases of this sort (1 slower one had not ended, and may do worse). It changed none of 27 barriers by over 0.03 eV, and 1 more had a value in only one of the searches. Rearranged structures are only met by chance, and it met one over 0.1 eV below the usual search's lowest in none of those cases.", "In 4 random cases at steps, one more layer with a finer k-mesh and more vacuum changed barriers by a mean of 0.02 eV (4% of their mean size) and at most 0.05 eV, and adsorption energies by a mean of 0.01 eV (1% or less of their mean size) and at most 0.01 eV. It changed one case's Ehrlich–Schwoebel barriers by more, from +0.09 to -0.06 eV by a hop, and from -0.07 to -0.16 by exchange. Wider terraces weren't tried. "], "meanings": "An adsorption energy is from the clean slab and the free atom, and is negative where the atom binds. The terrace's hop runs along the step, between the first and second rows behind the edge's own. A barrier for descending counts from the lowest site at the brink, or from the terrace's if the brink has none. An Ehrlich–Schwoebel barrier is the descent's saddle less that of the terrace's hop. In an exchange the adatom takes the place of an atom of the edge, and pushes it out to the step's foot. Exchange on the terrace and along the foot isn't covered, though on some (100) faces it is the terrace's easier move. Here the descents count from the brink in r²SCAN+rVV10 and PBEsol, but from the terrace in RPBE, so those barriers aren't like for like.", "energies_eV": {"barrier for hopping on the terrace": {"r²SCAN+rVV10": 0.025, "PBEsol": 0.029}, "barrier for hopping along the step's foot": {"r²SCAN+rVV10": 0.278, "PBEsol": 0.279, "RPBE": 0.199}, "barrier for descending by a hop": {"r²SCAN+rVV10": 0.001, "PBEsol": 0.01, "RPBE": 0.007}, "Ehrlich–Schwoebel barrier, by a hop": {"r²SCAN+rVV10": -0.021, "PBEsol": -0.047}, "barrier for descending by exchange": {"r²SCAN+rVV10": 0.052, "PBEsol": 0.044, "RPBE": 0.171}, "Ehrlich–Schwoebel barrier, by exchange": {"r²SCAN+rVV10": 0.03, "PBEsol": -0.013}, "energy at the step's foot, from the terrace": {"r²SCAN+rVV10": -0.79, "PBEsol": -0.745, "RPBE": -0.32}, "adsorption energy at the step's foot": {"r²SCAN+rVV10": -1.311, "PBEsol": -1.226, "RPBE": -0.43}}, "not_found": ["The barrier for hopping on the terrace isn't given in RPBE, as RPBE's lowest route has its top at the brink, between the edge's row and the first one behind it. That route's top lies 0.01 eV above the site.", "Nor is any Ehrlich–Schwoebel barrier given in RPBE, as those count from the terrace's saddle."], "agreement_between_methods": ["The barrier for hopping along the step's foot spans 0.080 eV among these 3 methods, or 32% of their mean size.", "The adsorption energy at the step's foot spans 0.881 eV among these 3 methods, or 89% of their mean size.", "Of descent by a hop and descent by exchange, descent by a hop is lower in r²SCAN+rVV10, PBEsol and RPBE."], "rates_per_second": {"about": "At 25, 100, 250 and 400 °C, for crossing one copy of that saddle from the site that its barrier counts from, by transition-state theory with no tunnelling or recrossing. Every method takes r²SCAN+rVV10's prefactors, which treat the adatom alone, on a held slab, as a quantum harmonic oscillator. The prefactors haven't been checked against measurements, and an error of 0.1 eV in a barrier changes a rate 49-fold at 25 °C and 5.6-fold at 400 °C.", "hopping on the terrace": {"prefactor": "7.3e11, 7.3e11, 7.3e11, 7.3e11 (from vibrations of 0.8, 0.9 and 2.4 THz at the site, and 1.0 and 2.4 THz across the saddle)", "note": "The barrier is under 3 kT from 25 °C in r²SCAN+rVV10 and PBEsol. The motion is then no longer by separate hops, and the rate is only a scale.", "r²SCAN+rVV10": "2.8e11, 3.4e11, 4.2e11, 4.8e11", "PBEsol": "2.4e11, 3.0e11, 3.8e11, 4.4e11", "fastest_over_slowest": "1.2, 1.1, 1.1, 1.1"}, "hopping along the step's foot": {"prefactor": "2.5e12, 2.5e12, 2.5e12, 2.5e12 (from vibrations of 2.7, 3.5 and 4.9 THz at the site, and 3.2 and 5.7 THz across the saddle)", "r²SCAN+rVV10": "5.1e7, 4.5e8, 5.3e9, 2.1e10", "PBEsol": "4.9e7, 4.3e8, 5.2e9, 2.1e10", "RPBE": "1.1e9, 5.2e9, 3.1e10, 8.2e10", "fastest_over_slowest": "23, 12, 5.9, 4"}, "descending by a hop": {"prefactor": "8.1e11, 8.1e11, 8.1e11, 8.1e11 (from vibrations of 0.9, 1.5 and 2.7 THz at the site, and 1.6 and 2.7 THz across the saddle)", "note": "The barrier is under 3 kT from 25 °C in r²SCAN+rVV10, PBEsol and RPBE. The motion is then no longer by separate hops, and the rate is only a scale.", "r²SCAN+rVV10": "7.8e11, 7.8e11, 7.9e11, 8.0e11", "PBEsol": "5.5e11, 5.9e11, 6.5e11, 6.8e11", "RPBE": "6.2e11, 6.5e11, 6.9e11, 7.2e11", "fastest_over_slowest": "1.4, 1.3, 1.2, 1.2"}, "descending by exchange": {"prefactor": "7.3e11, 7.3e11, 7.3e11, 7.3e11 (assumed to be that for hopping on the terrace, so these rates may be tenfold off or more)", "note": "The barrier is under 3 kT from 25 °C in r²SCAN+rVV10 and PBEsol, and from 400 °C in RPBE. The motion is then no longer by separate hops, and the rate is only a scale.", "r²SCAN+rVV10": "9.7e10, 1.5e11, 2.3e11, 3.0e11", "PBEsol": "1.3e11, 1.9e11, 2.8e11, 3.4e11", "RPBE": "9.4e8, 3.6e9, 1.6e10, 3.8e10", "fastest_over_slowest": "1.4e2, 52, 17, 8.9"}}, "sites_and_saddles_in_r²SCAN+rVV10": {"terrace site": {"nearest_neighbours_A": "2 Zn at 2.72, 1 Zn at 2.79", "distance_beyond_the_edge's_row_A": -2.87, "height_over_the_edge's_row_A": 2.49, "most_displaced_atom_of_the_slab": "Zn, by 0.07 Å", "adatom's_Bader_charge_e": 0.02, "adatom's_Hirshfeld_moment_muB": 0.0, "change_in_the_work_function_eV": 0.04, "atoms_around_the_adatom_A": "Zn 0.00 0.00 0.00; Zn 1.31 1.23 -2.04; Zn -1.32 1.23 -2.04; Zn 0.00 -0.93 -2.63; Zn 0.00 3.41 -1.61; Zn 2.59 -0.92 -2.64; Zn -2.60 -0.92 -2.64"}, "saddle on the terrace": {"energy_over_the_terrace_site_eV": 0.025, "nearest_neighbours_A": "1 Zn at 2.66, 1 Zn at 2.71, 1 Zn at 3.13", "distance_beyond_the_edge's_row_A": -3.37, "height_over_the_edge's_row_A": 2.54, "most_displaced_atom_of_the_slab": "Zn, by 0.09 Å", "adatom's_Bader_charge_e": 0.03, "adatom's_Hirshfeld_moment_muB": 0.0, "change_in_the_work_function_eV": 0.03, "adatom's_rough_share_of_the_motion_along_the_path": 0.99, "atoms_around_the_adatom_A": "Zn 0.00 0.00 0.00; Zn -0.46 1.74 -1.96; Zn 0.86 -0.44 -2.53; Zn -1.76 -0.42 -2.55; Zn 2.15 1.73 -2.01; Zn -3.05 1.73 -2.00; Zn -0.45 -2.55 -3.14"}, "site at the brink": {"energy_over_the_terrace_site_eV": 0.003, "nearest_neighbours_A": "2 Zn at 2.60, 1 Zn at 2.71", "distance_beyond_the_edge's_row_A": -0.53, "height_over_the_edge's_row_A": 2.22, "most_displaced_atom_of_the_slab": "Zn, by 0.10 Å", "adatom's_Bader_charge_e": 0.02, "adatom's_Hirshfeld_moment_muB": 0.0, "change_in_the_work_function_eV": 0.02, "atoms_around_the_adatom_A": "Zn 0.00 0.00 0.00; Zn 1.35 1.11 -1.93; Zn -1.35 1.11 -1.93; Zn 0.00 -1.14 -2.46; Zn 2.59 -1.11 -2.43; Zn -2.59 -1.11 -2.43"}, "saddle of the descent by a hop": {"energy_over_the_terrace_site_eV": 0.004, "nearest_neighbours_A": "2 Zn at 2.58, 1 Zn at 2.90", "distance_beyond_the_edge's_row_A": -0.24, "height_over_the_edge's_row_A": 2.22, "most_displaced_atom_of_the_slab": "Zn, by 0.08 Å", "adatom's_Bader_charge_e": 0.02, "adatom's_Hirshfeld_moment_muB": 0.0, "change_in_the_work_function_eV": 0.01, "adatom's_rough_share_of_the_motion_along_the_path": 0.95, "atoms_around_the_adatom_A": "Zn 0.00 0.00 0.00; Zn 1.35 0.82 -2.04; Zn -1.36 0.82 -2.04; Zn -0.01 -1.41 -2.54; Zn 2.59 -1.39 -2.52; Zn -2.60 -1.39 -2.52"}, "saddle of the descent by exchange": {"energy_over_the_terrace_site_eV": 0.055, "nearest_neighbours_A": "1 Zn at 2.45, 1 Zn at 2.48, 1 Zn at 2.67", "distance_beyond_the_edge's_row_A": -0.81, "height_over_the_edge's_row_A": 1.85, "most_displaced_atom_of_the_slab": "Zn, by 0.46 Å", "adatom's_Bader_charge_e": 0.02, "adatom's_Hirshfeld_moment_muB": 0.0, "change_in_the_work_function_eV": -0.04, "adatom's_rough_share_of_the_motion_along_the_path": 0.44, "atoms_around_the_adatom_A": "Zn 0.00 0.00 0.00; Zn -0.92 1.69 -1.51; Zn 0.58 -1.01 -2.19; Zn 1.79 1.28 -1.51; Zn -2.02 -0.88 -1.94; Zn 3.15 -0.91 -2.02; Zn -3.40 1.29 -1.55; Zn -0.77 -3.09 -2.58; Zn -0.78 0.41 -4.04"}, "site at the step's foot": {"energy_over_the_terrace_site_eV": -0.79, "nearest_neighbours_A": "2 Zn at 2.49, 1 Zn at 2.55, 1 Zn at 2.57, 1 Zn at 2.58", "distance_beyond_the_edge's_row_A": 1.96, "height_over_the_edge's_row_A": -0.37, "most_displaced_atom_of_the_slab": "Zn, by 0.50 Å", "adatom's_Bader_charge_e": 0.04, "adatom's_Hirshfeld_moment_muB": 0.0, "change_in_the_work_function_eV": -0.05, "atoms_around_the_adatom_A": "Zn 0.00 0.00 0.00; Zn 1.32 -2.11 0.00; Zn -1.33 -2.10 -0.01; Zn -0.01 -0.61 -2.48; Zn 1.30 1.58 -1.56; Zn -1.32 1.58 -1.55; Zn 2.57 -0.63 -1.82; Zn -2.59 -0.63 -1.83; Zn -0.01 3.68 -0.94; Zn 1.31 -2.80 -2.75; Zn -1.32 -2.80 -2.75"}, "saddle along the step's foot": {"energy_over_the_terrace_site_eV": -0.511, "nearest_neighbours_A": "1 Zn at 2.33, 1 Zn at 2.42, 2 Zn at 2.67", "distance_beyond_the_edge's_row_A": 1.92, "height_over_the_edge's_row_A": -0.34, "most_displaced_atom_of_the_slab": "Zn, by 0.56 Å", "adatom's_Bader_charge_e": 0.08, "adatom's_Hirshfeld_moment_muB": 0.0, "change_in_the_work_function_eV": -0.07, "adatom's_rough_share_of_the_motion_along_the_path": 0.86, "atoms_around_the_adatom_A": "Zn 0.00 0.00 0.00; Zn 0.00 -2.32 0.25; Zn 0.00 1.70 -1.72; Zn -1.33 -0.56 -2.25; Zn 1.33 -0.56 -2.25; Zn -2.54 -1.94 -0.17; Zn 2.54 -1.94 -0.17; Zn 2.59 1.59 -1.53; Zn -2.59 1.59 -1.53; Zn 0.00 -2.75 -2.72; Zn -1.31 3.74 -0.98; Zn 1.31 3.74 -0.98"}}, "clean_surface": {"work_function_eV": {"r²SCAN+rVV10": 4.28, "PBEsol": 4.26, "RPBE": 3.95}}, "free_atom": {"moment_muB": {"r²SCAN+rVV10": 0.0, "PBEsol": 0.0, "RPBE": 0.0}}, "run_times": ["r²SCAN+rVV10 relaxation of a bulk metal in the DFT code (2 atoms): 10 s on 8 vCPUs (AMD EPYC).", "r²SCAN+rVV10 relaxation of a clean slab (108 atoms): 412 s on 16 vCPUs (AMD EPYC).", "search for sites and paths on the learned potential PET-MAD-S v1.6.0 (109 atoms): 409 s on 8 vCPUs (Intel Xeon).", "r²SCAN+rVV10 single points that steer the search in the DFT code, 6 runs (109 atoms): 10 to 21 s each on one H100.", "search for sites and paths on the learned potential PET-OMAD-S v1.0.0, corrected to the DFT points so far, 6 runs (109 atoms): 166 to 513 s each on 8 vCPUs (AMD EPYC, Intel Xeon).", "r²SCAN+rVV10 points that settle a minimum, and its search for lower states, in the DFT code, 5 runs (109 atoms): 26 to 37 s each on one H100.", "r²SCAN+rVV10 points that settle a saddle, and its search for lower states, in the DFT code, 4 runs (109 atoms): 31 to 37 s each on one H100.", "r²SCAN+rVV10 single point of a clean slab, with the search for lower states, in the DFT code (108 atoms): 334 s on 16 vCPUs (AMD EPYC).", "r²SCAN+rVV10 states of a free atom in the DFT code (1 atoms): 23 s on 8 vCPUs (AMD EPYC).", "r²SCAN+rVV10 single points for the adatom's vibrations in the DFT code, 6 runs (109 atoms): 22 to 25 s each on one H100.", "PBEsol relaxation of a bulk metal in the DFT code (2 atoms): 8 s on 8 vCPUs (AMD EPYC).", "PBEsol relaxation of a clean slab, 2 runs (108 atoms): 30 to 215 s each on 16 vCPUs (AMD EPYC).", "PBEsol single point of a clean slab, with the search for lower states, in the DFT code (108 atoms): 244 s on 16 vCPUs (AMD EPYC).", "PBEsol states of a free atom in the DFT code (1 atoms): 11 s on 8 vCPUs (AMD EPYC).", "PBEsol points that settle a minimum, and its search for lower states, in the DFT code, 3 runs (109 atoms): 23 to 30 s each on one H100.", "PBEsol points that settle a saddle, and its search for lower states, in the DFT code, 4 runs (109 atoms): 25 to 35 s each on one H100.", "RPBE relaxation of a bulk metal in the DFT code (2 atoms): 8 s on 8 vCPUs (AMD EPYC).", "RPBE relaxation of a clean slab, 2 runs (108 atoms): 67 to 287 s each on 16 vCPUs (AMD EPYC).", "RPBE single point of a clean slab, with the search for lower states, in the DFT code (108 atoms): 259 s on 16 vCPUs (AMD EPYC).", "RPBE states of a free atom in the DFT code (1 atoms): 7 s on 8 vCPUs (AMD EPYC).", "RPBE points that settle a minimum, and its search for lower states, in the DFT code, 5 runs (109 atoms): 26 to 42 s each on one H100.", "RPBE points that settle a saddle, and its search for lower states, in the DFT code, 8 runs (109 atoms): 29 to 48 s each on one H100.", "RPBE single points that steer the search in the DFT code, 5 runs (109 atoms): 9 to 16 s each on one H100.", "search for sites and paths on the learned potential PET-OMat-S v1.0.0, corrected to the DFT points so far, 5 runs (109 atoms): 274 to 579 s each on 8 vCPUs (AMD EPYC, Intel Xeon)."]}